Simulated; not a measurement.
{"material": "amorphous Ta₅₅Ga₂₇Pb₁₈ oxide", "family": "optical oxide films and glasses", "design": {"base": "Ta", "second": "Pb", "second_percent": 18, "third": "Ga", "third_percent": 27, "fourth": null, "fourth_percent": 0}, "nominal_atomic_percent": {"Ga": 9.12, "O": 66.22, "Pb": 6.08, "Ta": 18.58}, "method": "One cell of this glass, which learned potentials quenched from the melt and DFT then relaxed. One cell's values scatter about the glass's. Springs kept the hot anions from pairing. So fast a quench leaves more disorder than a real glass has, and the composition may really crystallise or unmix. VASP then calculated the cells in r²SCAN+rVV10 at one k-point, without spin. A cell counts as relaxed if no force is over 0.15 eV/Å. A learned potential proposes how the ions follow a strain or a field, and directions in which it slides are pinned. That can leave one cell's modulus a fifth too high. The moduli are Voigt's averages, an upper bound. Neighbours are counted within 1.32 times the cation's usual distance to its three nearest anions, and their means are over the cations. The mean bond length averages each kind of bond's median. The formation energy is from the elements' crystals and molecules, whose runs had their own cutoff and k-meshes, with no correction. The electrons' responses are plain r²SCAN's. The spectrum is of independent electrons on a finer mesh, with the empty bands raised by HSE06's shift. Tauc's line is fitted where α is 30,000 to 200,000 per cm, and no gap is given where it ends well below the cells' lowest transitions. The index is at 633 nm, from ε∞ in a finite field, with that spectrum's dispersion.", "check_against_measurements": {"summary": "Against measurements on dense films and bulk glasses of oxides and oxynitrides, this method's mean error, and its root-mean-square error in a change, were: density 1% low and 5% (45 cases); Young's modulus 18% low and 21% (29 cases); index 1% high and 3% (34 cases); dielectric constant κ 3% low and 37% (76 cases); Tauc gap 13% low and 23% (31 cases, and 1 with no value). Over amorphous materials of all sorts, they were 1% high and 2% for 50 bond lengths, and 1% high and 13% for 53 coordination numbers. No formation energy or thermal conductivity was compared.", "properties": {"density": {"bar": "met", "least_change_taken_as_resolved": "12%"}, "Young's modulus": {"bar": "missed, with an error in a change of 21% (23% among films), against a bar of 11% and 64% for predicting no change", "least_change_taken_as_resolved": "26%"}, "refractive index": {"bar": "missed, with an error in a change of 4.1% among films, against a bar of 3.5% and 19% for predicting no change", "least_change_taken_as_resolved": "7%"}, "dielectric constant κ": {"bar": "missed, with an error in a change of 37% (45% among films), against a bar of 15% and 90% for predicting no change", "least_change_taken_as_resolved": "57%"}, "Tauc gap": {"bar": "missed, with an error in a change of 23%, against a bar of 9% and 39% for predicting no change", "least_change_taken_as_resolved": "26%"}, "mean bond length": {"bar": "missed, with an error in a change of 2.7% among films, against a bar of 2% and 22% for predicting no change", "least_change_taken_as_resolved": "4%"}, "mean coordination number": {"bar": "missed, with an error in a change of 13% (15% among films), against a bar of 10% and 69% for predicting no change", "least_change_taken_as_resolved": "17%"}}}, "atoms_in_the_cell": {"Ga": 9, "O": 68, "Pb": 7, "Ta": 19}, "density_g_per_cm3": 7.321, "youngs_modulus_gpa": 65.565, "mean_coordination": 5.286, "mean_bond_length_angstrom": 2.061, "formation_energy_ev_per_atom": -2.553, "bulk_modulus_gpa": 51.518, "shear_modulus_gpa": 25.454, "failures": [], "structure_from_the_learned_potential": {"cubic_cell_side_angstrom": 11.589, "positions_angstrom": {"Ga": [[9.338, 1.169, 2.157], [2.124, 3.711, 1.591], [4.697, 7.902, 0.349], [10.997, 11.503, 10.968], [7.237, 2.103, 5.157], [1.9, 6.317, 0.811], [7.751, 5.688, 0.801], [10.846, 5.544, 2.86], [8.304, 4.308, 3.236]], "O": [[4.617, 5.743, 4.798], [5.235, 11.301, 11.469], [9.189, 5.976, 8.806], [3.042, 10.143, 10.454], [2.74, 10.469, 5.805], [9.216, 11.115, 10.733], [1.599, 5.304, 5.038], [6.667, 11.036, 9.409], [5.844, 3.253, 5.534], [6.865, 4.22, 1.927], [5.381, 1.478, 1.896], [6.753, 0.352, 5.29], [3.079, 6.484, 2.338], [5.728, 6.617, 6.999], [11.18, 7.173, 3.73], [1.395, 0.566, 7.003], [8.741, 2.484, 6.141], [0.472, 5.421, 8.749], [4.538, 9.305, 7.965], [10.41, 4.587, 10.885], [7.278, 9.471, 0.2], [10.928, 8.018, 9.036], [0.22, 9.406, 5.698], [3.041, 3.03, 9.388], [2.891, 7.705, 11.552], [7.653, 0.641, 1.29], [10.918, 0.256, 1.28], [7.472, 4.714, 7.139], [2.442, 11.198, 1.511], [0.519, 9.875, 11.344], [4.338, 0.521, 8.65], [5.75, 3.96, 9.105], [8.113, 8.792, 9.097], [3.163, 3.75, 3.118], [5.109, 3.232, 11.588], [8.876, 2.729, 1.092], [10.12, 4.317, 4.124], [2.381, 7.987, 4.712], [5.295, 8.488, 10.192], [7.241, 1.766, 10.735], [7.807, 8.987, 4.597], [0.281, 11.54, 9.352], [9.108, 5.59, 2.118], [8.675, 3.207, 9.035], [1.548, 2.046, 1.424], [10.641, 0.611, 5.561], [4.014, 11.565, 3.616], [8.209, 2.46, 3.608], [10.868, 1.814, 3.205], [6.584, 6.524, 9.41], [2.777, 4.698, 0.162], [5.068, 8.817, 5.091], [9.017, 11.339, 3.368], [7.393, 5.505, 4.455], [8.753, 6.959, 11.307], [3.228, 7.349, 7.308], [7.674, 4.418, 11.029], [6.197, 10.348, 2.69], [4.19, 9.338, 1.42], [3.936, 5.987, 9.524], [10.726, 1.829, 10.688], [0.836, 5.079, 2.03], [0.533, 10.527, 3.507], [6.238, 6.926, 0.63], [11.483, 3.192, 6.239], [1.532, 1.051, 4.285], [1.382, 8.567, 2.092], [0.432, 6.752, 11.386]], "Pb": [[9.327, 8.002, 7.493], [3.592, 1.116, 5.466], [11.501, 5.446, 6.446], [1.132, 9.62, 8.851], [0.799, 2.067, 8.649], [6.459, 1.704, 8.472], [6.188, 7.772, 3.449]], "Ta": [[3.568, 8.827, 6.072], [2.144, 9.515, 0.549], [10.977, 6.275, 9.925], [0.776, 8.594, 3.905], [10.27, 2.481, 5.072], [7.403, 8.004, 10.567], [7.466, 11.282, 11.192], [4.734, 10.636, 9.611], [4.594, 11.256, 1.939], [6.615, 2.548, 0.911], [9.391, 3.073, 10.836], [0.686, 11.3, 5.536], [3.007, 5.439, 3.876], [6.2, 5.107, 5.791], [7.623, 4.862, 9.021], [0.807, 0.703, 2.465], [4.104, 4.161, 10.224], [7.461, 10.686, 4.039], [4.786, 7.304, 8.49]]}}, "structure_relaxed_by_dft": {"cubic_cell_side_angstrom": 11.442, "positions_angstrom": {"Ga": [[9.161, 1.131, 2.234], [2.286, 3.682, 1.556], [4.437, 7.501, 0.782], [10.846, 11.324, 10.818], [7.06, 2.09, 5.09], [1.84, 6.282, 0.72], [7.654, 5.621, 0.754], [10.758, 5.502, 2.809], [8.238, 4.259, 3.168]], "O": [[4.654, 5.853, 4.555], [5.156, 11.188, 11.307], [9.076, 5.86, 8.63], [2.948, 10.131, 10.269], [2.662, 10.21, 5.623], [9.067, 10.979, 10.617], [1.904, 5.031, 5.125], [6.593, 10.897, 9.282], [5.659, 3.254, 5.436], [6.751, 4.243, 1.91], [5.258, 1.498, 1.901], [6.52, 0.36, 5.391], [3.39, 6.488, 2.031], [5.663, 6.613, 6.842], [10.986, 7.1, 3.734], [1.553, 0.57, 6.906], [8.573, 2.454, 6.083], [0.496, 5.392, 8.786], [4.444, 9.192, 7.729], [10.212, 4.513, 10.786], [7.187, 9.314, 0.241], [10.724, 7.944, 8.932], [0.214, 9.244, 5.651], [2.961, 2.855, 9.18], [2.799, 7.66, 11.255], [7.505, 0.646, 1.338], [10.727, 0.236, 1.33], [7.371, 4.639, 7.006], [2.392, 11.11, 1.51], [0.463, 9.763, 11.207], [4.324, 0.451, 8.328], [5.655, 3.831, 8.905], [7.938, 8.66, 8.888], [3.358, 3.835, 3.023], [4.99, 3.191, 11.432], [8.759, 2.713, 1.139], [10.03, 4.25, 4.051], [2.395, 7.684, 4.515], [5.197, 8.418, 9.934], [7.194, 1.76, 10.62], [7.781, 8.832, 4.742], [0.127, 11.334, 9.101], [9.044, 5.56, 2.051], [8.608, 3.113, 8.887], [1.47, 2.125, 1.432], [10.527, 0.624, 5.655], [3.984, 0.004, 3.659], [8.0, 2.428, 3.54], [10.687, 1.773, 3.26], [6.44, 6.384, 9.24], [2.67, 4.652, 0.043], [5.089, 8.777, 4.878], [8.784, 11.218, 3.518], [7.381, 5.471, 4.41], [8.614, 6.853, 11.059], [3.141, 7.199, 7.138], [7.52, 4.303, 10.879], [6.152, 10.202, 2.701], [4.085, 9.228, 1.415], [3.811, 5.845, 9.337], [10.684, 1.794, 10.627], [1.091, 5.181, 2.24], [0.533, 10.401, 3.489], [6.116, 6.8, 0.543], [11.336, 3.248, 6.268], [1.504, 1.08, 4.253], [1.376, 8.413, 2.038], [0.224, 6.693, 11.426]], "Pb": [[9.153, 7.864, 7.269], [3.603, 1.138, 5.628], [0.218, 5.509, 6.477], [1.074, 9.447, 8.644], [0.732, 2.048, 8.516], [6.506, 1.597, 8.26], [6.356, 7.603, 3.392]], "Ta": [[3.607, 8.656, 5.917], [2.125, 9.43, 0.501], [10.73, 6.24, 9.865], [0.776, 8.474, 3.856], [10.152, 2.489, 5.097], [7.203, 7.923, 10.38], [7.321, 11.128, 11.104], [4.659, 10.484, 9.436], [4.529, 11.121, 1.983], [6.524, 2.547, 0.925], [9.264, 2.954, 10.715], [0.704, 11.157, 5.487], [3.003, 5.522, 3.741], [6.106, 5.084, 5.686], [7.517, 4.749, 8.887], [0.793, 0.725, 2.45], [4.014, 4.026, 10.0], [7.259, 10.504, 4.186], [4.685, 7.2, 8.382]]}}, "run_times": ["melt and quench on the learned potential PET-MAD-S 1.6 (with VASP's single points, to correct its pressure), 6 runs (100 to 103 atoms): 8,843 to 15,192 s each on 4 vCPUs (AMD EPYC).", "r²SCAN+rVV10 relaxation in VASP, 6 runs (100 to 103 atoms): 902 to 3,559 s each on 16 vCPUs (AMD EPYC, Intel Xeon).", "r²SCAN response to a field in VASP, 4 runs (100 to 101 atoms): 1,763 to 3,384 s each on 16 vCPUs (AMD EPYC, Intel Xeon).", "r²SCAN response to a field in VASP (again, by damped steps, as the Born charges had missed their sum rule), 3 runs (100 to 101 atoms): 2,104 to 4,771 s each on 16 vCPUs (AMD EPYC, Intel Xeon).", "r²SCAN+rVV10 force constants in VASP, 4 runs (100 to 101 atoms): 907 to 1,405 s each on 16 vCPUs (AMD EPYC, Intel Xeon).", "r²SCAN+rVV10 elastic constants in VASP, 6 runs (100 to 103 atoms): 1,629 to 2,357 s each on 16 vCPUs (AMD EPYC, Intel Xeon).", "HSE06 levels in VASP, 4 runs (100 to 101 atoms): 364 to 444 s each on 16 vCPUs (AMD EPYC, Intel Xeon).", "r²SCAN optical spectrum in VASP, 4 runs (100 to 101 atoms): 702 to 1,123 s each on 16 vCPUs (AMD EPYC, Intel Xeon)."]}